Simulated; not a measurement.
{"material": "amorphous SiO₂/largely crystalline HfO₂ with an oxide layer of 50% Al and 50% Dy, at 3.6×10¹⁴ cations/cm²", "family": "thinner and thicker dipole layers between amorphous silica and largely crystalline hafnia", "design": {"dopant": "Al", "codopant": "Dy", "share": 50, "cations": 4}, "added_cations_1e14_per_cm2": {"Al": 1.81, "Dy": 1.81}, "method": "Learned potentials made this structure. NEP89 quenched the two films, and PET-MAD relaxed them, and then, with every mass set to 25 u, melted the middle of the stack at 5000 K, held it at 3200 K for 4.5 ps, cooled it to 1400 K in 9 ps and then to 100 K, and relaxed it. r²SCAN in our DFT code at 500 eV (PAW, Γ point, dipole correction) then relaxed it for up to 12 steps, towards 0.12 eV/Å. Atoms tagged 0 stayed where the potentials put them, and those tagged 2 moved as one body. The undoped stacks' and crystalline oxides' values were calculated beforehand in our DFT code, with the same PAW files. A threshold shift is the vacuum step of a blank, which is the same stack with a layer of HfO₂, less this stack's. The learned potential is poor for open 4f shells, so it melted Y in place of Dy, and only the DFT relaxation tells the two apart. There Dy is trivalent, with its 4f electrons held in the core, so their levels are left out of the gap. The blank's layer has as many cations as this one. What HSE06 adds to the blank is taken from a blank with eight. No cell was tested for whether bonds still join the silica to the hafnia.", "check_against_measurements": "At this dose the method failed its check. With La, Al and Y, mean shifts from the blank were 0.165 V off, where predicting no shift gives 0.166, though the three came out in the measured order. From the stack with no layer, which wasn't the check's zero, they were 0.05 V off. The measured values were interpolated or scaled from other doses, and the other elements and quantities are unchecked at this one. Measured with Al alone, in other stacks: +40 mV for each 10¹⁴/cm² (Suarez-Segovia et al., IEEE Electron Device Letters), and +0.12 V for 0.56 nm of its oxide (Zheng et al., IEEE Transactions on Electron Devices, 2022). Measured with Dy alone, in other stacks: about −0.25 V from a 1 nm cap, of which an unknown share reached the interface (Van Elshocht et al., Journal of Vacuum Science and Technology B 27, 209, 2009).", "limits": "There is no silicon channel, gate metal or fixed charge, and the layer was put at the interface by hand. The potentials have no explicit long-range electrostatics. PET-MAD's energies favour large dipoles more than r²SCAN's do, so it probably exaggerates differences between layers. The slab's free faces can set its gap. The melt's height is fixed by an assumed volume for each oxide, which the added thickness mostly repeats.", "note": "This is one small glass. Its step scatters from glass to glass by 0.6 to 1.2 V, depending on the layer, so only the mean of many is a prediction. A state's shares are as our DFT code divides it among the atoms, and another division would give other shares.", "caution": "Some of these results are doubtful; see the notes after them.", "zero_of_the_shifts": "The blank only adds HfO₂ to HfO₂, which should shift nothing, yet its vacuum step lies 0.21 ± 0.05 V from that of the stack with no layer, for an unknown cause. So the zero of these shifts is unsure by about that much, and those from the blank were mostly more negative than the measured ones. This layer's mean shift is negative from the blank and positive from the stack with no layer, so the calculation doesn't show which way it moves a threshold.", "threshold_shift_of_all_cells_V": {"mean": -0.112, "standard_error": 0.088, "cells": 124, "mean_from_the_stack_with_no_layer": 0.103}, "r2SCAN": {"vacuum_step_hafnia_less_silica_eV": -0.656, "slab_gap_eV": 3.921, "highest_filled_state_shares": {"Si": 0.0, "O": 0.95, "Hf": 0.05, "Al": 0.0, "Dy": 0.0}, "lowest_empty_state_shares": {"Si": 0.42, "O": 0.53, "Hf": 0.01, "Al": 0.01, "Dy": 0.03}, "threshold_shift_V": -0.506, "largest_force_left_eV_per_angstrom": 0.473, "dopants": {"Al": {"effective_coordination_number": 3.84, "oxygen_bond_angstrom": 1.765, "share_of_its_oxygens_on_Si": 0.71, "share_of_its_oxygens_on_Hf": 0.29}, "Dy": {"effective_coordination_number": 4.24, "oxygen_bond_angstrom": 2.206, "share_of_its_oxygens_on_Si": 1.0, "share_of_its_oxygens_on_Hf": 0.11}}, "Si_O_Si_bridges": 38, "oxygens_on_one_Si": 19, "O_O_bonds": 0}, "structure_from_the_learned_potentials": {"cell_angstrom": [10.5, 10.5, 28.0], "elements": "Si Si O O Si O O Si O Si Si Si O O O O Si Si O O O O Si O O O O O Si O Si O O O O O Si O Si O Si O O O O O O O O O Si O Si Si Si Si O Si O O O O O Si Si O O O O O O Si O Hf O Hf O O O O O O O O O Hf O Hf Hf O O O O O O Hf Hf O Hf Hf O O O O O O Hf Hf O Hf Hf Hf O O Hf O Hf O O Hf O Hf O O Hf Hf O Hf O O O O O O Hf O O O O Hf O Hf O O O O Al O Al Dy O Dy O O", "tags": "0110000100011010001011010101101001010110101110000001011100011110110101012221211111212112122112121111211222211121222122222222121122211122112211111111111111", "positions_angstrom": [[4.136, 7.156, 6.577], [9.207, 5.523, 14.9], [7.82, 3.101, 11.452], [8.192, 3.64, 8.895], [0.783, 10.255, 6.229], [3.46, 0.611, 9.261], [5.888, 6.121, 8.795], [3.959, 7.092, 12.433], [10.328, 5.417, 8.174], [1.398, 2.364, 6.722], [1.23, 7.497, 6.148], [9.121, 2.295, 15.325], [7.364, 0.487, 11.404], [1.045, 3.868, 6.298], [3.128, 3.09, 10.864], [9.166, 0.664, 9.094], [3.33, 0.616, 7.653], [4.938, 7.411, 9.192], [2.651, 6.186, 12.81], [4.761, 0.127, 7.114], [4.928, 0.444, 14.785], [7.671, 1.579, 15.481], [5.347, 4.935, 7.773], [3.542, 2.676, 13.974], [4.253, 4.158, 8.682], [9.054, 3.897, 15.061], [7.31, 9.97, 7.33], [0.703, 6.614, 10.502], [9.522, 6.743, 10.914], [4.71, 5.647, 6.458], [8.839, 3.707, 10.386], [0.608, 2.029, 8.103], [0.932, 1.259, 5.593], [0.754, 0.247, 10.255], [3.703, 7.352, 8.136], [6.012, 2.232, 12.987], [5.804, 9.42, 7.398], [1.647, 0.006, 14.88], [0.651, 0.518, 13.652], [8.168, 1.87, 6.948], [6.714, 1.931, 11.551], [9.794, 10.191, 6.825], [7.78, 6.16, 14.405], [5.682, 2.368, 10.251], [3.58, 8.59, 13.036], [0.265, 6.257, 5.704], [1.03, 7.616, 7.777], [5.348, 8.243, 6.33], [2.071, 10.156, 7.247], [5.714, 8.797, 8.902], [7.937, 3.423, 7.322], [10.173, 2.76, 10.388], [8.584, 0.428, 7.572], [0.057, 1.464, 9.502], [4.275, 2.955, 9.823], [1.456, 5.301, 13.6], [6.418, 3.913, 7.145], [10.377, 4.962, 6.611], [2.784, 7.264, 5.72], [4.292, 7.377, 10.752], [1.967, 7.618, 15.238], [9.039, 5.217, 10.88], [1.614, 1.26, 12.562], [0.256, 6.779, 8.942], [4.695, 1.48, 13.564], [8.888, 7.748, 11.921], [2.973, 2.084, 7.024], [9.333, 7.518, 9.398], [0.846, 8.879, 5.378], [1.258, 4.036, 12.636], [8.918, 4.305, 6.367], [6.115, 6.053, 14.45], [3.665, 0.489, 22.558], [10.285, 7.486, 21.095], [6.151, 2.237, 20.795], [5.878, 4.057, 16.967], [6.149, 5.736, 20.802], [7.6, 7.692, 18.742], [10.147, 9.351, 16.91], [7.307, 9.218, 16.734], [9.625, 6.154, 16.424], [10.435, 5.932, 13.887], [0.9, 9.235, 20.802], [5.849, 4.564, 15.033], [0.897, 5.738, 20.808], [0.753, 7.585, 16.855], [7.623, 3.508, 17.756], [2.372, 2.238, 22.187], [3.191, 9.106, 15.108], [8.914, 3.986, 22.563], [8.874, 2.242, 20.599], [4.656, 9.338, 16.751], [6.824, 5.824, 17.419], [3.627, 2.244, 20.603], [10.141, 0.51, 18.909], [10.285, 3.987, 21.092], [3.554, 2.242, 18.428], [9.958, 1.989, 16.731], [8.696, 5.846, 18.432], [8.92, 2.302, 18.522], [6.15, 9.236, 20.8], [10.064, 7.391, 18.789], [9.818, 4.128, 18.983], [3.626, 9.235, 20.606], [3.663, 3.986, 22.561], [8.872, 5.736, 20.606], [2.371, 5.736, 22.192], [3.571, 9.407, 18.535], [1.907, 4.716, 15.032], [8.691, 9.382, 18.357], [2.371, 9.235, 22.19], [0.997, 0.538, 17.182], [8.914, 0.489, 22.553], [8.912, 7.487, 22.565], [7.62, 9.235, 22.188], [5.471, 7.173, 15.45], [10.288, 0.487, 21.086], [6.472, 3.985, 22.613], [3.622, 5.736, 20.605], [7.622, 2.238, 22.183], [3.662, 7.486, 22.56], [5.038, 0.487, 21.088], [6.475, 0.489, 22.613], [1.222, 3.985, 22.619], [3.175, 5.302, 18.579], [7.62, 5.735, 22.19], [4.711, 7.613, 18.854], [6.309, 0.521, 16.493], [1.225, 0.488, 22.613], [1.222, 7.489, 22.622], [6.472, 7.487, 22.615], [2.158, 9.304, 17.057], [2.099, 6.851, 18.054], [2.283, 0.615, 18.728], [5.034, 3.986, 21.088], [8.874, 9.233, 20.605], [4.906, 4.014, 18.974], [2.199, 3.722, 18.896], [0.9, 2.238, 20.8], [5.035, 7.484, 21.089], [4.788, 0.439, 18.966], [6.082, 7.716, 17.313], [3.793, 4.39, 16.814], [5.174, 2.116, 17.026], [5.322, 6.394, 13.024], [7.616, 0.686, 18.216], [2.417, 2.806, 12.461], [0.005, 9.829, 12.822], [2.904, 3.435, 15.581], [2.688, 10.202, 11.226], [2.366, 2.078, 16.628], [9.122, 9.762, 11.198], [4.103, 0.788, 12.246], [10.051, 1.564, 14.22]]}, "structure_after_r2SCAN": {"cell_angstrom": [10.5, 10.5, 28.0], "elements": "Si Si O O Si O O Si O Si Si Si O O O O Si Si O O O O Si O O O O O Si O Si O O O O O Si O Si O Si O O O O O O O O O Si O Si Si Si Si O Si O O O O O Si Si O O O O O O Si O Hf O Hf O O O O O O O O O Hf O Hf Hf O O O O O O Hf Hf O Hf Hf O O O O O O Hf Hf O Hf Hf Hf O O Hf O Hf O O Hf O Hf O O Hf Hf O Hf O O O O O O Hf O O O O Hf O Hf O O O O Al O Al Dy O Dy O O", "tags": "0110000100011010001011010101101001010110101110000001011100011110110101012221211111212112122112121111211222211121222122222222121122211122112211111111111111", "positions_angstrom": [[4.136, 7.156, 6.577], [9.398, 5.849, 14.634], [7.851, 3.082, 11.419], [8.192, 3.64, 8.895], [0.783, 10.255, 6.229], [3.46, 0.611, 9.261], [5.888, 6.121, 8.795], [4.079, 7.289, 12.32], [10.328, 5.417, 8.174], [1.398, 2.364, 6.722], [1.23, 7.497, 6.148], [9.143, 2.631, 15.117], [7.314, 0.475, 11.356], [1.045, 3.868, 6.298], [3.05, 3.124, 10.722], [9.166, 0.664, 9.094], [3.33, 0.616, 7.653], [4.938, 7.411, 9.192], [2.796, 6.388, 12.698], [4.761, 0.127, 7.114], [4.841, 0.684, 14.727], [7.634, 2.229, 15.6], [5.347, 4.935, 7.773], [3.603, 2.995, 13.85], [4.253, 4.158, 8.682], [9.226, 4.224, 14.796], [7.31, 9.97, 7.33], [0.693, 6.633, 10.505], [9.514, 6.766, 10.906], [4.71, 5.647, 6.458], [8.859, 3.726, 10.373], [0.608, 2.029, 8.103], [0.932, 1.259, 5.593], [0.744, 0.232, 10.207], [3.703, 7.352, 8.136], [6.048, 2.289, 12.929], [5.804, 9.42, 7.398], [1.654, 0.381, 14.71], [0.566, 0.735, 13.512], [8.168, 1.87, 6.948], [6.724, 1.94, 11.499], [9.794, 10.191, 6.825], [7.991, 6.481, 14.12], [5.668, 2.366, 10.228], [3.707, 8.816, 12.853], [0.265, 6.257, 5.704], [1.03, 7.616, 7.777], [5.348, 8.243, 6.33], [2.071, 10.156, 7.247], [5.714, 8.797, 8.902], [7.937, 3.423, 7.322], [10.194, 2.783, 10.368], [8.584, 0.428, 7.572], [0.051, 1.474, 9.496], [4.272, 2.959, 9.79], [1.579, 5.546, 13.436], [6.418, 3.913, 7.145], [10.377, 4.962, 6.611], [2.784, 7.264, 5.72], [4.27, 7.467, 10.671], [2.163, 7.897, 15.026], [9.029, 5.235, 10.885], [1.469, 1.481, 12.387], [0.256, 6.779, 8.942], [4.667, 1.724, 13.52], [8.855, 7.808, 11.861], [2.973, 2.084, 7.024], [9.326, 7.505, 9.37], [0.846, 8.879, 5.378], [1.38, 4.24, 12.54], [8.918, 4.305, 6.367], [6.346, 6.314, 14.161], [4.056, 0.8, 22.203], [10.676, 7.797, 20.74], [6.542, 2.548, 20.44], [6.228, 4.277, 16.602], [6.54, 6.047, 20.447], [7.948, 7.943, 18.368], [10.339, 9.652, 16.618], [7.494, 9.602, 16.493], [9.856, 6.469, 16.132], [10.582, 6.236, 13.574], [1.291, 9.546, 20.447], [6.13, 4.802, 14.677], [1.288, 6.048, 20.453], [0.983, 7.956, 16.654], [7.904, 4.055, 17.784], [2.763, 2.548, 21.832], [3.338, 9.438, 14.884], [9.305, 4.296, 22.208], [9.265, 2.553, 20.244], [4.801, 9.447, 16.475], [7.122, 6.116, 16.968], [4.018, 2.555, 20.248], [10.453, 0.857, 18.575], [10.676, 4.297, 20.737], [3.724, 2.66, 18.164], [10.144, 2.307, 16.405], [8.945, 6.054, 18.094], [9.182, 2.669, 18.213], [6.541, 9.546, 20.444], [10.432, 7.627, 18.48], [10.224, 4.4, 18.629], [4.017, 9.545, 20.251], [4.054, 4.297, 22.206], [9.263, 6.046, 20.251], [2.762, 6.046, 21.836], [3.731, 9.531, 18.206], [1.951, 5.063, 14.925], [8.941, 9.701, 18.066], [2.762, 9.546, 21.835], [1.247, 0.929, 16.887], [9.305, 0.8, 22.198], [9.303, 7.797, 22.21], [8.011, 9.546, 21.832], [5.711, 7.445, 15.134], [10.679, 0.798, 20.731], [6.863, 4.296, 22.258], [4.013, 6.046, 20.25], [8.013, 2.548, 21.828], [4.053, 7.796, 22.205], [5.429, 0.798, 20.733], [6.866, 0.799, 22.258], [1.613, 4.296, 22.264], [3.634, 5.791, 18.222], [8.011, 6.046, 21.835], [5.078, 7.799, 18.544], [6.333, 0.788, 16.632], [1.616, 0.798, 22.258], [1.613, 7.799, 22.267], [6.863, 7.798, 22.26], [2.313, 9.68, 16.753], [2.566, 7.48, 17.852], [2.646, 0.919, 18.409], [5.425, 4.297, 20.732], [9.265, 9.543, 20.25], [5.228, 4.372, 18.612], [2.56, 4.256, 18.566], [1.291, 2.549, 20.444], [5.426, 7.795, 20.734], [5.213, 0.58, 18.51], [6.378, 7.976, 16.963], [4.157, 4.875, 16.432], [5.249, 2.495, 16.761], [5.499, 6.624, 12.77], [7.872, 1.013, 18.067], [2.438, 2.923, 12.357], [0.02, 9.945, 12.766], [3.08, 3.875, 15.4], [2.654, 10.316, 11.221], [2.498, 2.541, 16.427], [9.108, 9.796, 11.172], [3.938, 1.082, 12.246], [9.831, 1.701, 13.972]]}, "notes_on_the_results": {"known_limit": "Where our DFT code holds a lanthanide's 4f shell in the core, it uses pslibrary's PAW files with an added f projector. That projector was set by agreement with VASP, so a repeat in VASP isn't wholly independent. "}, "run_times": ["melt and quench of 2 cells with the learned potential PET-MAD, 64 runs (154 atoms): 1,965 to 4,939 s each on 4 vCPUs (AMD EPYC, Intel Xeon).", "r²SCAN relaxation in our DFT code, 126 runs (154 atoms): 100 to 594 s each on 16 vCPUs (AMD EPYC, Intel Xeon).", "HSE06 single point in our DFT code, 4 runs (154 atoms): 413 to 609 s each on 16 vCPUs (AMD EPYC)."]}